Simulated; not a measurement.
{"formula": "CuTaVS4", "space_group": "Imma", "property": "band gap", "method": {"name": "HSE06, without phonons or spin–orbit coupling", "program": "dft", "known_error": "In our tests HSE06 left no gap in two magnets that are measured to have one of about 1 eV or more."}, "notes": ["The calculation keeps the crystal's symmetry, so it could miss a gap that needs orbitals or charges to order, or atoms to pair.", "The remaining notes are on the crystal's structure and ground state.", "Without a U, r²SCAN can turn an insulating sulfide or selenide with moments into a metal, as r²SCAN did GaV₄S₈ in our tests, though most such metals had no gap in HSE06 either.", "r²SCAN can give a metal moments that are too large, or that the real one lacks, and can choose the wrong order."], "values": {"band_gap_eV": 0.0}, "structure": {"cell": {"a": 7.016, "b": 7.148, "c": 9.987}, "sites": [["Cu", "4e", 0, 0.25, 0.622], ["Ta", "4c", 0.25, 0.25, 0.25], ["V", "4a", 0, 0, 0], ["S", "8h", 0, 0.0057, 0.2469], ["S", "8i", 0.2396, 0.25, 0.0056]], "relaxed_in": "r²SCAN", "starting_structure": "a calculated one from the Alexandria database"}, "ground_state": {"method": "r²SCAN", "program": "dft", "energy_above_hull_meV_per_atom": 24, "band_gap_eV": 0.0, "band_gap_with_spin_orbit_eV": 0.0, "magnetic_order": "antiferromagnetic"}, "run_times": {"this_property": ["HSE06 single point with band energies, 2 runs (28 atoms, 32 k-points, bands at 6 k-points, spin-polarised): 3.3 to 4.7 min each on 32 vCPUs.", "PBEsol+U single point, 2 runs (28 atoms, 4 k-points, spin-polarised): 13 to 20 s each on 4 vCPUs.", "PBEsol+U search for the lowest filling of the orbitals (28 atoms, 4 k-points, spin-polarised, light settings): 3.3 min on 4 vCPUs (Intel Xeon).", "Together these used 4.5 vCPU-hours."]}}